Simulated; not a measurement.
{"formula": "ScMn3C", "space_group": "Pm-3m", "property": "magnetic ground state among collinear orders", "method": {"name": "r²SCAN", "program": "dft", "known_error": "On metals of V to Ni other than oxides and halides in our tests, it told rightly whether a magnet has a net moment or is an antiferromagnet in 82 of 96, made strong magnets' net moments 14% too large on average, and gave moments to 13 of 22 that have no magnetic order. Its competing phases and elements may have used any of our builds. Put on one zero, their energies agreed within 0.13 meV per atom in nine of ten, but about one magnetic run in fifty ended in another state."}, "notes": ["The moments are spins alone, and a site's is that within a sphere whose radius is about 0.4 of its atom's shortest bond.", "Plain r²SCAN's moments in the antiferromagnetic metals that we tested were about right where the measured ones are large, but 1 to 2 μB too high where those are about 2 μB or less. Plain r²SCAN also gives moments, small or large, to many metals that have no magnetic order."], "caution": "Some of these results are doubtful; see the notes after them.", "structure": {"cell": {"a": 4.039}, "sites": [["Sc", "1a", 0, 0, 0], ["Mn", "3c", 0, 0.5, 0.5], ["C", "1b", 0.5, 0.5, 0.5]], "relaxed_in": "r²SCAN", "starting_structure": "a calculated one from the Alexandria database"}, "values": {"magnetic_order": "antiferromagnetic", "kind_of_order_is_decided_in_this_method": true, "net_moment_μB_per_formula_unit": 0.0, "site_moments_μB": {"Sc": [0.28, -0.28], "Mn": [2.69, -2.69], "C": [0.19, -0.19, 0.0]}, "list_of_orders": [{"order": "parallel spins on Mn with Sc opposed", "energy_meV_per_magnetic_atom": 0}, {"order": "the ground state's order (spins opposed in 1/4 of the Mn–Mn pairs at 2.80 Å and half of the bridged Mn–Mn pairs at 3.96 Å)", "energy_meV_per_magnetic_atom": 26}, {"order": "spins opposed in 1/3 of the Mn–Mn pairs at 2.80 Å and 1/3 of the bridged Mn–Mn pairs at 3.96 Å", "energy_meV_per_magnetic_atom": 36}]}, "ground_state": {"method": "r²SCAN", "program": "dft", "energy_above_hull_meV_per_atom": 160}, "notes_on_the_results": {"notes": ["By their coarse meshes of k-points, the list's energies can be several meV off.", "Spins are opposed in 1/4 of the Mn–Mn pairs at 2.86 Å and in half at 4.04 Å. The spins form (111) layers 2.3 Å apart, two up and two down.", "This is the lowest state found from 13 collinear starts. The list's distances and energies, per Mn, are from rougher runs with fewer k-points, on the structure relaxed from parallel spins. With the two compared states relaxed and with the full k-points, this state lies 28 meV per Mn below the state whose large Mn spins are parallel. The list leaves out further states, from +50 up.", "In its magnetic order, a distortion strains the crystal by up to 2.1% and shifts atoms by up to 0.10 Å, which is averaged out in the structure that is given."]}}